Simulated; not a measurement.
{"property": "XPS core-level shifts at a defect", "host": "germanium", "formula": "Ge", "space_group": "Fd-3m", "defect": "Sn on a site of Ge", "symbol": "Sn_Ge(0)", "charge": 0, "series": ["Core-level shifts of the host's atoms around a guest on a site of Ge in germanium"], "method": "Every value is calculated by DFT, and not measured, in the plane-wave PAW program VASP 6.6.1. The cell has 216 sites, on the measured lattice (at 298 K, doi:10.1107/S0021889875010965), with one mean-value k-point, a cutoff of 410 eV, a finer grid for the density than usual and the PAW files Ge_GW and Sn_d. The Ge that gets a hole has Ge_d_GW instead, whose d shell is in the valence, both with the hole and without, but not in the relaxation or the table of atoms. The start is the lowest state of this charge in an earlier search of many sites, shapes and spins, in r²SCAN and HSE06. Its relaxation is in the meta-GGA r²SCAN, as a closed shell. That state's bonds, charges and core levels are used to choose at most three atoms, within 5.5 Å of the defect. On that structure, r²SCAN, the screened hybrid HSE06 and the GGA PBEsol give each one's binding energy as the difference of two total energies (ΔSCF), without and with a whole core hole. Its electron leaves the cell, the valence electrons relax, and the atoms and the other core electrons are held. The hole has no spin, and there is no spin–orbit coupling. Such an energy holds a constant of the PAW file, so only its shift is given, from a reference in the same supercell. Our own code aligns each cell with the perfect one by its far atoms' core levels, and takes out the potential of a charged defect's images, as Kumagai and Oba's point charges (Phys. Rev. B 89, 195205) in the crystal's calculated static permittivity. Bader charges are from critic2, with the smooth valence density summed in the whole density's basins, so they can differ from all-electron ones. The warm-ups start from neutral atoms' density, which in a charged cell draws a harmless warning from VASP's mixer (BRMIX).", "definitions": "A positive shift is to a higher binding energy. It's that between two peaks of one sample, with one Fermi level, in the limit of few defects. A defect that moves the Fermi level also moves all the peaks together, which isn't counted. A charged defect's own potential is counted, with no screening by free carriers or by a nearby defect of the other sign. The initial-state part is from the Kohn–Sham core level in the ground state, and the screening part is the rest, which is negative where the electrons screen the hole better than at the reference. The final state is the one that an SCF with a closed shell reached, and there are no satellites, widths or intensities. Few atoms lie beside a dilute defect, so a shift doesn't show that its peak could be seen. A small v is a vacancy.", "lab_check": "This method missed its lab check, whose mark was a mean miss of 25%. On 36 shifts of a host's atom with one or two known bonds changed, r²SCAN's mean miss was 0.63 eV, or 56% of the measured shifts' mean size (59% in HSE06 and 52% in PBEsol). Of the 34 that were measured at 0.3 eV or more, it gave 33 the right sign and 1 almost no shift, but it gave the smaller shift of Si–H in silicon the wrong sign. All are lines of O, C, Si, Ge or As, so no metal's line was checked, and none was measured at a lone defect in a bulk crystal. They are of the same bond at a surface, at an interface or in a film, where its strain, screening and charge differ. Our shift was too large in 13 of the 14 where our defect was charged (mostly O–H), and too small in 15 of the 22 where it was neutral. On 6 shifts between two forms of a guest, mostly in heavily doped or implanted samples, r²SCAN's mean miss was 2.55 eV (89%), with every sign right. Most of that miss is from two shifts in SiO₂ between forms of opposite charge, which it made about 2.5 times too large.", "known_error": "In our tests in r²SCAN, a cell about twice as large moved 35 shifts at 16 charged defects by a mean 0.02 eV (1.5% of their mean size) and at most 0.08, and 12 shifts at 6 neutral ones by a mean 0.04 eV (6%) and at most 0.15, at a deep defect in silicon. A cutoff of 600 eV with harder PAW files for the light elements moved 20 shifts by a mean 0.01 eV (0.7%). Like atoms' core levels in the perfect cells differ by up to 0.04 eV, and mostly by under 0.01, so a shift of under 0.1 eV means little. Searching 61 defects again, with three times the random moves, found a lower state at 7 of their 183 stable charges (4%).", "notes": ["Sn's own line isn't given, as this defect is the reference for Sn's other forms in this crystal.", "With one k-point, atoms that should be alike beside a deep defect in silicon can differ in their places and shifts, and the most shifted of them is the one given. This host's narrow gap probably gives it the same error."], "lines": [{"line": "Ge 2p", "atom": "Ge3", "which": "the Ge whose bonds the defect changes most, or one of several such, which is on or near a site of its own, 2.6 Å from the nearest part of the defect", "neighbours_in_r²SCAN": "3 Ge at 2.44 Å and 1 Sn at 2.58 Å", "Bader_charge_in_r²SCAN_e": -0.1, "against": "the line of Ge in the perfect crystal", "shift_eV": {"r²SCAN": -0.11, "HSE06": -0.11, "PBEsol": -0.09}, "agreement_between_methods": "The three methods don't settle the sign, as at least one is within 0.1 eV of zero. They span 0.02 eV, or 19% of their mean size.", "parts_in_r²SCAN_eV": {"initial_state": -0.08, "screening": -0.03}, "alignment_and_images_included_in_r²SCAN_eV": 0.03, "reference_sites_in_r²SCAN": [{"neighbours": "4 Ge at 2.45 Å", "Bader_charge_e": 0.0}]}], "structure_in_r²SCAN": {"shape": "One Sn lies on a 4-fold site of Ge, with 4 Ge at 2.58 Å.", "largest_force_eV_per_Å": 0.02, "triplet_above_the_closed_shell_at_this_structure_and_k_point_eV": 0.69, "nearest_and_most_shifted_atoms": {"columns": "atom, x, y and z (Å from the defect's middle), Bader charge (e), and initial-state shift (eV; Ge 2p) from its own site in the perfect crystal, or for one of the defect's own atoms from its reference. The initial-state shifts of Ge are rough here, with the d shell frozen, which has moved them by up to 0.6 eV, or more than their size", "rows": ["Sn1 0.000 0.000 0.000 +0.32 –", "Ge2 -1.489 1.490 1.490 -0.10 -0.14", "Ge3 -1.489 -1.489 -1.490 -0.10 -0.14", "Ge4 1.490 -1.489 1.490 -0.10 -0.14", "Ge5 1.491 1.491 -1.491 -0.10 -0.13", "Ge6 2.854 0.002 -2.853 +0.00 -0.01", "Ge7 0.003 2.854 -2.854 +0.00 -0.01", "Ge8 2.854 2.854 -0.002 +0.00 -0.01", "Ge9 -2.854 -2.855 -0.001 +0.00 -0.01", "Ge10 -2.854 0.002 2.855 +0.00 -0.01", "Ge11 -2.855 -0.004 -2.854 +0.00 -0.01", "Ge12 -2.855 2.854 0.005 +0.00 -0.01", "Ge13 0.002 -2.855 2.855 +0.00 -0.01", "Ge14 -0.004 -2.856 -2.854 +0.00 -0.01", "Ge15 2.854 -2.856 0.005 +0.00 -0.01", "Ge16 2.854 -0.005 2.856 +0.00 -0.01", "Ge17 -4.243 1.413 -1.413 +0.00 +0.02", "Ge18 -4.244 -1.412 1.413 +0.00 +0.02", "Ge19 -1.412 -4.244 1.413 +0.00 +0.02", "Ge20 1.413 -4.244 -1.413 +0.00 +0.02"]}, "primitive_cell_Å": ["0.0000 2.8289 -2.8289", "-2.8285 -2.8288 0.0000", "0.0000 2.8289 2.8289"], "supercell_matrix": [[3, 6, 3], [3, 0, 3], [3, 0, -3]], "nearest_image_Å": 17}, "run_times": ["r²SCAN relaxation in VASP, with core levels and a triplet's single point (216 atoms): 894 s on 16 vCPUs (AMD EPYC).", "r²SCAN relaxation of the perfect cell in VASP, with core levels (216 atoms): 403 s on 16 vCPUs (AMD EPYC).", "r²SCAN single point in VASP, and its Bader charges in critic2, 2 runs (216 atoms): 765 to 897 s each on 16 vCPUs (AMD EPYC).", "r²SCAN single points without a core hole and with each, in VASP, from a semilocal warm-up, 2 runs (216 atoms): 945 to 1,184 s each on 16 vCPUs (AMD EPYC).", "HSE06 single point without a core hole, in VASP, from a semilocal warm-up, 3 runs (216 atoms): 1,335 to 3,023 s each on 16 vCPUs (AMD EPYC, Intel Xeon).", "HSE06 single point with a core hole, in VASP, from a semilocal warm-up, 2 runs (216 atoms): 1,995 to 2,841 s each on 16 vCPUs (AMD EPYC).", "PBEsol single points without a core hole and with each, in VASP, from a semilocal warm-up, 2 runs (216 atoms): 379 to 553 s each on 16 vCPUs (AMD EPYC).", "PBEsol single point without a core hole, in VASP, from a semilocal warm-up (216 atoms): 180 s on 16 vCPUs (AMD EPYC)."]}